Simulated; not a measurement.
{"formula": "Ni2S", "space_group": "C2/c", "property": "electric field gradients and quadrupole couplings", "method": {"name": "r²SCAN", "program": "our DFT code", "known_error": "In our tests on 74 crystals, 83 quadrupole couplings of various elements lay typically 10% from the measured ones, and within 25% four times in five, though small ones can be far off."}, "notes": ["The gradients are for atoms at rest. Vzz is the tensor's principal value of largest size. A coupling is the size of eQVzz/h, for the isotope's tabulated quadrupole moment Q (Stone, IAEA, INDC(NDS)-0833, 2021).", "The gradient at Ni is less sure than the known error says. In our repeats of gradients over 0.3 × 10²¹ V/m² that passed our other checks, our DFT code's and VASP's sizes differed by over a quarter at 17 of 48 sites of Ni and 12 of 44 of Ir, against 4% of all others."], "caution": "Some of these results are doubtful; see the notes after them.", "structure": {"cell": {"a": 4.003, "b": 6.855, "c": 5.665, "beta": 95.06}, "sites": [["Ni", "8f", 0.2494, 0.0843, 0.1023], ["S", "4e", 0, 0.8409, 0.25]], "relaxed_in": "r²SCAN", "starting_structure": "a calculated one from the Alexandria database"}, "values": {"sites": {"Ni": {"Vzz_1e21_V_per_m2": -6.15, "asymmetry": 0.3, "isotope": "61Ni", "quadrupole_coupling_size_MHz": 24.1, "highest_NQR_line_MHz": 12.2}, "S": {"Vzz_1e21_V_per_m2": -3.61, "asymmetry": 0.31, "Vzz_axis": "at 51° to its shortest bond (to Ni)", "isotope": "33S", "quadrupole_coupling_size_MHz": 6.05, "highest_NQR_line_MHz": 3.07}}}, "ground_state": {"method": "r²SCAN", "program": "our DFT code", "energy_above_hull_meV_per_atom": 98, "magnetic_order": "none"}, "notes_on_the_results": {"notes": ["By Löwdin's projections, S's p orbital along the axis of Vzz holds 1.61 electrons, and the two across it 1.51 each on average. These counts move charge from anions to cations, so they compare only between sites with like neighbours, and to about 0.03 electron. In our tests an imbalance of under 0.2 electron followed the gradient poorly.", "At Ni, a coarser mesh of k-points may change the gradient by up to a quarter, or by 0.04 × 10²¹ V/m² where it is small.", "The remaining notes are on the crystal's structure and ground state.", "Another structure of this formula, one from Alexandria in space group Cmc2_1, lies 28 meV per atom below the crystal."]}, "run_times": {"this_property": ["Our DFT code, r²SCAN single point with electric field gradients, 2 runs (6 atoms): 8 s (2,560 k-points) and 13 s (5,292 k-points) on 16 vCPUs (AMD EPYC).", "Our DFT code, r²SCAN single point (6 atoms, 1,152 k-points): 63 s on 4 vCPUs (Intel Xeon).", "Together these used 9.8 vCPU-minutes."]}}